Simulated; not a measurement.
{"formula": "Rb2TbGaSi4O12", "space_group": "C2/c", "property": "relaxed structure and formation energy", "method": {"name": "r²SCAN", "program": "our DFT code", "known_error": "On compounds of trivalent lanthanides with 4f in the core in our tests, it missed measured volumes by 1.5% and five formation enthalpies by 0.1 eV per atom on average. Its competing phases and elements may have used any of our builds. Put on one zero, their energies agreed within 0.13 meV per atom in nine of ten, but about one magnetic run in fifty ended in another state."}, "notes": ["A learned potential took the relaxation's first steps, and DFT finished it. No distortion of lower symmetry was looked for, except any that an order of spins or orbitals brings, so the crystal may be unstable against one.", "The hull is built from a list of measured and predicted phases of these elements, in the same method. Most of those were relaxed by a learned potential and then loosely by DFT, which in a few left the potential's cell as it was.", "A label such as Rb1 counts that element's sites, in the structure's order.", "Our list of phases has no other structure of this formula, so none was compared.", "Tb is calculated as trivalent, with its 4f electrons held in the core, so their moment and levels are left out. Its PAW file is pslibrary's, regenerated with an added f projector that was set by agreement with VASP.", "Holding 4f in the core leaves false steps in formation energy from one lanthanide to the next. In our tests against measurement, and relative to La₂O₃, the sesquioxides in plain r²SCAN are bound too weakly by 0.4 eV for each Pr, 0.25 for Nd and 0.1 for Sm, and too strongly by up to 0.1 for Tb to Er and 0.2 for Tm. Gd's and Lu's, with 4f in the valence, are 0.15 and 0.2 too weak on that scale. The steps are smaller in alloys. The energy above the hull mostly cancels these steps. A frozen 4f shell overstates the lanthanides' contraction. In our r²SCAN tests against measured cells, insulators' volumes were typically 2% too large with Pr or Nd and 1 to 2% too small with Dy to Tm, against 0.5% too large with Y, La or Lu. Tb's filled 4f level can really lie above the anions' bands, and narrow the gap greatly. Tb₂O₃'s measured optical gap is 3.8 eV (quoted by Gillen et al., arXiv:1208.0503), while in our test HSE06 gave 5.1 with Tb's 4f shell frozen.", "The gap in r²SCAN is usually too narrow, unless a real 4f level lies inside it."], "values": {"formation_energy_eV_per_atom": -2.958, "energy_above_hull_meV_per_atom": 0, "band_gap_eV": 4.86, "gap_is_direct": true, "least_direct_gap_eV": 4.86, "density_g_per_cm3": 3.83, "volume_Å3_per_atom": 15.28, "magnetic_order_without_4f_moments": "none", "dimensions_of_bonding": 3, "is_polar": false, "nearest_neighbours_Å": {"Si–O": 1.6, "Ga–O": 1.81, "Tb–O": 2.24, "Rb–O": 2.84}, "neighbours": {"Rb1": "10 O at 2.84 to 3.60 Å [1 more O at 4.02 Å]", "Rb2": "10 O at 2.93 to 3.56 Å, 1 Ga at 3.56 Å and 4 Si at 3.57 to 3.71 Å [1 more O at 3.84 Å]", "Tb": "7 O at 2.24 to 2.69 Å [TbO₇ pentagonal bipyramid]", "Ga": "4 O at 1.81 to 1.84 Å [GaO₄ tetrahedron, angles 103 to 115°]", "Si1, Si2, Si3 and Si4": "4 O at 1.60 to 1.67 Å [SiO₄ tetrahedron, angles 102 to 117°]", "O1 and O3": "1 Si at 1.61 to 1.62 Å, 1 Ga at 1.81 to 1.83 Å (Si–O–Ga 123 to 141°) and 2 Rb at 2.94 to 3.35 Å", "O2": "1 Si at 1.61 Å, 1 Ga at 1.82 Å (Si–O–Ga 128°) and 2 Rb at 2.96 and 3.54 Å", "O4": "2 Si at 1.62 and 1.63 Å (152° apart) and 2 Rb at 3.15 and 3.48 Å", "O5": "2 Si at 1.62 and 1.66 Å (136° apart) and 1 Rb at 2.84 Å", "O6": "2 Si at 1.63 and 1.65 Å (130° apart) and 1 Rb at 3.43 Å", "O7": "1 Si at 1.63 Å, 1 Ga at 1.84 Å (Si–O–Ga 132°), 1 Tb at 2.69 Å and 1 Rb at 3.29 Å", "O8 and O11": "1 Si at 1.60 Å, 1 Tb at 2.24 to 2.26 Å and 2 Rb at 2.93 to 3.13 Å", "O9": "2 Si at 1.63 and 1.67 Å (139° apart) and 2 Rb at 3.05 Å", "O10": "1 Si at 1.60 Å, 2 Tb at 2.37 and 2.51 Å and 1 Rb at 3.56 Å", "O12": "1 Si at 1.61 Å, 2 Tb at 2.26 and 2.35 Å and 1 Rb at 2.98 Å"}, "shortest_distances_of_other_pairs_Å": {"Si–Si": 2.97, "Ga–Si": 3.03, "Tb–Si": 3.19, "Tb–Tb": 3.78}, "lowest_mixture_of_other_formulas": [{"formula": "Rb2Ga2Si3O10", "space_group": "C2", "share_of_atoms": 0.283, "formation_energy_eV_per_atom": -2.653, "structure_is_by_analogy": true}, {"formula": "Tb2Si2O7", "space_group": "P-1", "share_of_atoms": 0.275, "formation_energy_eV_per_atom": -3.51, "structure_is_from": "the Materials Project"}, {"formula": "Rb2Si2O5", "space_group": "P2_1/c", "share_of_atoms": 0.225, "formation_energy_eV_per_atom": -2.729, "structure_is_by_analogy": true}, {"formula": "RbGaSi3O8", "space_group": "P-1", "share_of_atoms": 0.217, "formation_energy_eV_per_atom": -2.796, "structure_is_by_analogy": true}], "energy_above_that_mixture_meV_per_atom": -22}, "measured": ["Measured at an unlisted temperature: a = 26.956 Å, b = 7.312 Å, c = 14.881 Å and β = 123.24° (Lee et al., Inorganic Chemistry, 2008; COD 4304857). The relaxed volume is 0.4% smaller. In the measured cell, the relaxed fractional coordinates put every atom within 0.05 Å of its measured place.", "Measured: volume 15.33 Å³/atom (293 K, diffraction)."], "structure": {"cell": {"a": 26.925, "b": 7.282, "c": 14.902, "beta": 123.23}, "sites": [["Rb", "8f", 0.0351, 0.2348, 0.4538], ["Rb", "8f", 0.1913, 0.0056, 0.9659], ["Tb", "8f", 0.231, 0.2184, 0.7505], ["Ga", "8f", 0.0698, 0.2006, 0.7255], ["Si", "8f", 0.0622, 0.2722, 0.9216], ["Si", "8f", 0.1198, 0.1411, 0.1605], ["Si", "8f", 0.163, 0.4755, 0.2967], ["Si", "8f", 0.168, 0.4704, 0.5091], ["O", "8f", 0.0055, 0.3281, 0.6207], ["O", "8f", 0.0669, 0.138, 0.8405], ["O", "8f", 0.0728, 0.0089, 0.1637], ["O", "8f", 0.0927, 0.1564, 0.0324], ["O", "8f", 0.0976, 0.5368, 0.4406], ["O", "8f", 0.1129, 0.3434, 0.2018], ["O", "8f", 0.1417, 0.3107, 0.7727], ["O", "8f", 0.1727, 0.2929, 0.5765], ["O", "8f", 0.1776, 0.4036, 0.4124], ["O", "8f", 0.1879, 0.0766, 0.2267], ["O", "8f", 0.2122, 0.3634, 0.075], ["O", "8f", 0.2228, 0.4795, 0.2973]], "relaxed_in": "r²SCAN", "before_relaxation": {"source": "a measured one from the Crystallography Open Database", "space_group": "C2/c", "cell": {"a": 26.956, "b": 7.312, "c": 14.881, "beta": 123.24}, "sites": [["Rb", "8f", 0.0347, 0.238, 0.4526], ["Rb", "8f", 0.1913, 0.0036, 0.9651], ["Tb", "8f", 0.231, 0.2179, 0.7503], ["Ga", "8f", 0.0699, 0.1996, 0.7259], ["Si", "8f", 0.0623, 0.2711, 0.9227], ["Si", "8f", 0.1193, 0.1409, 0.1608], ["Si", "8f", 0.1624, 0.4761, 0.2958], ["Si", "8f", 0.1678, 0.4723, 0.509], ["O", "8f", 0.0055, 0.3261, 0.6216], ["O", "8f", 0.0679, 0.14, 0.842], ["O", "8f", 0.0735, 0.0108, 0.1673], ["O", "8f", 0.0913, 0.1551, 0.0324], ["O", "8f", 0.098, 0.5396, 0.4438], ["O", "8f", 0.1129, 0.3422, 0.2014], ["O", "8f", 0.1406, 0.3117, 0.7706], ["O", "8f", 0.1732, 0.2947, 0.5764], ["O", "8f", 0.1762, 0.4066, 0.4115], ["O", "8f", 0.1871, 0.0763, 0.2257], ["O", "8f", 0.2125, 0.3637, 0.0749], ["O", "8f", 0.2224, 0.4807, 0.2981]]}}, "notes_on_the_results": {"notes": ["Through its 7 O, Tb shares edges with 2 Tb and 1 Si, and corners with 1 Ga and 5 Si. Through its 4 O, Ga shares corners with 1 Tb and 4 Si. Through its 4 O, each Si shares an edge with 0 to 1 Tb, and corners with 0 to 2 Tb, 0 to 2 Ga and 2 Si (Si–O–Si 130 to 152°). That count leaves out Rb.", "The formation energy is relative to bcc Rb, hcp Tb (taken without spin, though weak 5d moments would lower that metal by about 20 meV per atom in r²SCAN with 4f frozen), α-Ga, diamond Si and O₂ molecules.", "The relaxed crystal is itself among the listed phases, one from the Materials Project, and the Materials Project or the COD lists a sample in its space group.", "No moments survive from a start with parallel spins.", "The band gap is direct, at Γ."]}, "run_times": {"relaxation_and_ground_state": ["The learned potential PET-OMat, first guess at the structure, which DFT may not use (80 atoms): 36 s on 4 vCPUs (AMD EPYC).", "Our DFT code, r²SCAN single point, 2 runs (80 atoms): 24 s (12 k-points, spin-polarised) and 46 s (40 k-points) on 16 vCPUs.", "Our DFT code, r²SCAN relaxation (80 atoms, 12 k-points, 6 steps): 31 s on 16 vCPUs (AMD EPYC).", "Our DFT code, r²SCAN single point with band energies, 2 runs (80 atoms, 12 k-points): 29 s (bands at 11 k-points) and 41 s (bands at 33 k-points) on 16 vCPUs (AMD EPYC).", "Together these used 48 vCPU-minutes."]}}